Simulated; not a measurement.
{"series": "Guests put into the same voids of amorphous Ta₃₉Al₁₄N₄₇, in which only the guest changes", "guest": "Zn", "host": "amorphous Ta₃₉Al₁₄N₄₇", "what": "One extra Zn atom, put in turn into each cell's roomiest void and the roomiest that lies 4.5 Å or more from that, and the lowest way that was found out of the place in which it comes to rest. That can be the site of a host atom, which it has pushed away. These are single hops, often uphill or with neighbours moving too, and not a path across the film.", "method": "Plane-wave PAW DFT in our DFT code, in neutral cells at the host's own lattice, with a Gaussian smearing of 0.1 eV and no vibrational terms. r²SCAN relaxed the atoms to about 0.025 eV/Å, and ran climbing-image elastic bands to 0.06, at the one k-point (¼, ¼, ¼) and without the program's default test that a top has only one unstable direction. Its energies are single points with a search for lower electronic states, on a shifted 2×2×2 mesh, with a smooth cutoff centred on 510 eV, and are extrapolated to no smearing. PBEsol and RPBE have the same structures, scaled to the host's volume in that functional, with no relaxation or search of their own, so a very low barrier can come out negative. They start from r²SCAN's state, or for a foreign guest from V to Ni afresh, with a moment on it.", "search": "The learned potential PET-MAD-S 1.6 let the guest fall, up to six times, to any lower state that it found within 2 Å or behind a barrier under 0.3 eV. It then pulled it in up to 16 directions until it rested in a well 2 Å or more away, and relaxed up to six of those paths. r²SCAN ran up to four of the lowest. From r²SCAN's start, another learned potential then made bands to up to 32 points around the guest, and r²SCAN ran up to three of the lowest. Where r²SCAN met a lower start, both searches proposed again from there, for up to six rounds in all. r²SCAN's lowest band from the last start that moves the guest 1.8 Å or more is given, with any that ends in a well preferred.", "definitions": "The solution energy is the cell's with the guest, less the host's and that of an atom of the guest's element. Where the host relaxed to a lower state once the guest was taken out, that state is the reference (host_settled_by_eV). The barrier is the path's top over its start, and the top over the element is the sum of those two. Any settling of the glass along the path counts in its top and end. An element's reference is its crystal, relaxed in each functional: hexagonal close-packed Zn. A rate is (kT/h) exp(−barrier/kT), with that prefactor assumed, for a guest that is already at the start. It ignores the hop back, and so is no rate of diffusion. Neighbours lie within 0.45 Å of the sum of the two covalent radii. Charges and volumes are Bader's, and are null where the program warned of unstable basins at or beside the guest, and for Be, whose charges proved erratic. Moments are Hirshfeld's, and in a host that is otherwise no magnet a small one on the cell alone may be an artefact. atoms_near lists those within 3.6 Å of the guest, by their x, y and z from it in Å. band is at the one k-point, and gives each image's distance of the guest from its start in Å, and its energy in eV. Of the other bands, an unfinished one was usually stopped as too high, so its top is no saddle, and one to no well ends under 0.05 eV below its top. band's_warnings are the program's own codes. estimated_change_at_a_relaxed_volume_eV comes from the pressures and the bulk modulus, and isn't included in any value.", "lab_check": "This missed its check. It rests on three loose measurements of Cu's activation energy, with a mark of 25% on average. The last probably includes the energy of solution, and our mean top over the element is 58% under it. We found no value that we could use for amorphous Ta–N, Ta–Si–N, Ti–Si–N, W–N or a carbide. In 32 scored cases in metallic glasses the same barrier was on average 53% off, and too low in all. So these single hops' barriers and rates shouldn't be taken for those of long-range diffusion. No solution energy was checked.", "known_errors": "Sites differ, so in nitrides and carbides a case's mean solution energy has a standard error of about 0.24 eV (34% of its typical size), and its mean barrier one of 0.23 eV (18%). In other hosts those are 0.16 eV (26%) and 0.18 eV (16%). A missed path leaves a barrier too high, and a missed site leaves a solution energy too high and usually its barrier too low. A settling of the glass that no run exposed counts as binding, and leaves a solution energy too low. The later rounds of the search lowered the first round's top by over 0.1 eV in 161 of 791 voids. In 5% of hops the motion across the top is chiefly the host's, so the barrier of the guest's own step may differ. In 15 cases, a search twice as hard from another seed moved 90 solution energies by a mean of 0.24 eV (31% of their mean size): 22 down and 14 up by over 0.1 eV, and at worst by 2.0. It moved 88 barriers by a mean of 0.29 eV (22% of their mean size): 22 down and 24 up by over 0.1 eV, and at worst by 2.5. It moved those 15 cases' mean barriers by a mean of 0.16 eV (12% of their mean size). Going from the one k-point to the mesh moved 1309 barriers of voids and vacancies by a mean of 0.05 eV (5% of their mean size), and a 3×3×3 mesh then moved 16 voids' barriers by a mean of 0.02 eV (1% of their mean size). VASP's r²SCAN, on the same structures, differed from 23 barriers by a mean of 0.005 eV (0.5% of their mean size). The test of a top's order left 13 voids' barriers unchanged, 12 of them in metallic glasses. Three more, in trial cells of nitrides, gave no comparison, as the repeat found a lower start. No larger cell was tried.", "the_host": {"cells": "3 periodic cells with no surface, chosen from four or five for a low energy and no strong Bragg peak, though so small a cell can be partly ordered or demixed. Learned potentials quenched them from the melt (NEP89, under 1 GPa, at about 500 and 600 K/ps; PET-MAD-S 1.6 at about 200 K/ps), with springs to keep hot anions from pairing. The learned PET-MAD-S 1.6 annealed each briefly and kept whichever of 430 or more local disturbances, swaps of unlike atoms among them, lowered it, and r²SCAN relaxed it to about zero stress. Such a glass can still settle further, and a deposited film can be more porous, less pure or crystalline.", "atoms_in_a_cell": {"Al": 16, "N": 52, "Ta": 44}, "in_r²SCAN_without_spin": {"density_g_cm3": 11.05, "one_cell's_rough_bulk_modulus_GPa": 220, "states_at_the_Fermi_level_per_eV_and_atom": 0.23}}, "over_the_voids": {"solution_energy_eV": {"count": 6, "mean": {"r²SCAN": 1.82, "PBEsol": 1.63, "RPBE": 1.81}, "r²SCAN's_range": [0.93, 2.72], "r²SCAN's_standard_error": 0.26, "methods'_agreement_beyond_0.05_eV": {"on_each_member's_sign": {"agree": 6, "disagree": 0}, "on_each_pair's_order": {"agree": 14, "disagree": 0, "too_close_to_tell": 1}}}, "barrier_eV": {"count": 6, "mean": {"r²SCAN": 1.16, "PBEsol": 1.14, "RPBE": 1.09}, "r²SCAN's_range": [0.65, 1.65], "r²SCAN's_standard_error": 0.15, "methods'_agreement_beyond_0.05_eV": {"on_each_member's_sign": {"agree": 6, "disagree": 0}, "on_each_pair's_order": {"agree": 13, "disagree": 2}}}, "top_over_the_element_eV": {"count": 6, "mean": {"r²SCAN": 2.99, "PBEsol": 2.77, "RPBE": 2.91}, "r²SCAN's_range": [2.44, 4.11], "r²SCAN's_standard_error": 0.27, "methods'_agreement_beyond_0.05_eV": {"on_each_member's_sign": {"agree": 6, "disagree": 0}, "on_each_pair's_order": {"agree": 12, "disagree": 1, "too_close_to_tell": 2}}}}, "voids": [{"cell": 1, "took_the_site_of_a_host_atom": "Ta", "solution_energy_eV": {"r²SCAN": 2.72, "PBEsol": 2.57, "RPBE": 2.6}, "barrier_eV": {"r²SCAN": 1.39, "PBEsol": 1.44, "RPBE": 1.29}, "top_over_the_element_eV": {"r²SCAN": 4.11, "PBEsol": 4.01, "RPBE": 3.9}, "end_over_start_eV": {"r²SCAN": 0.6, "PBEsol": 0.42, "RPBE": 0.59}, "log10_of_the_hop's_rate_per_s": {"100 °C": {"r²SCAN": -5.9, "PBEsol": -6.6, "RPBE": -4.6, "spread": 2.0}, "400 °C": {"r²SCAN": 2.7, "PBEsol": 2.4, "RPBE": 3.5, "spread": 1.1}}, "in_r²SCAN": {"start's_distance_from_the_void_Å": 3.1, "at_the_start": {"neighbours": {"N": {"count": 2, "shortest_Å": 2.11, "mean_Å": 2.11}, "Ta": {"count": 7, "shortest_Å": 2.64, "mean_Å": 2.91}}, "charge_e": 0.27, "volume_Å³": 13.5, "moment_μB": 0.0, "atoms_near": "N 1.69 0.78 -0.99; N -0.95 0.39 -1.85; N 1.70 -0.01 1.71; Ta 1.29 -1.94 1.23; Ta 0.32 1.99 -1.74; Ta -1.95 -0.52 1.82; Ta -2.54 -0.55 -1.24; Ta 0.31 1.23 2.67; N -2.95 0.68 0.32; N 0.68 -3.08 -0.31; Ta -1.94 2.34 1.12; Ta -1.40 -2.92 0.51; N -1.23 3.13 -0.75; Ta 3.44 -0.35 0.35; N -0.61 -0.50 3.39"}, "host_atoms_displaced_over_1_Å_at_the_start": {"Ta": 1}, "rise_in_the_cell's_pressure_on_insertion_GPa": 2.81, "estimated_change_at_a_relaxed_volume_eV": {"solution_energy": -0.14, "barrier": -0.05}, "at_the_top": {"neighbours": {"N": {"count": 3, "shortest_Å": 1.95, "mean_Å": 2.14}, "Ta": {"count": 8, "shortest_Å": 2.53, "mean_Å": 2.87}}, "charge_e": 0.14, "volume_Å³": 13.0, "moment_μB": 0.0, "atoms_near": "N 1.17 1.54 0.23; N 0.88 -2.03 0.18; N 0.65 -0.43 -2.12; Ta -1.59 -0.12 1.96; Ta -0.98 -2.47 -0.21; Ta -0.64 2.63 -0.27; Ta 1.26 -1.57 2.12; Ta -0.89 0.60 -2.75; Ta 1.99 1.38 -1.72; Ta 2.29 -1.53 -1.16; Ta 1.03 1.70 2.50; N 0.24 2.32 -2.24; N -2.02 -2.13 1.60; Ta -3.22 1.05 -0.06"}, "moving_most_across_the_top": "N, 2.2 Å from the guest", "at_the_end": {"neighbours": {"N": {"count": 1, "shortest_Å": 1.85, "mean_Å": 1.85}, "Ta": {"count": 7, "shortest_Å": 2.52, "mean_Å": 2.7}}, "charge_e": -0.42, "volume_Å³": 14.2, "moment_μB": 0.0}, "jump_Å": 2.68, "neighbours_left_behind": 7, "other_atoms_that_moved_over_1_Å": ["Ta 1.7", "N 1.5"], "band": [[0.0, 0.0], [0.3, 0.05], [0.7, 0.36], [1.2, 0.4], [1.6, 0.57], [2.0, 1.12], [2.2, 1.46], [2.4, 1.15], [2.6, 0.85], [2.7, 0.67]], "other_bands'_tops_eV": ["2.07", "3.24 (unfinished)", "3.48 (unfinished)"], "proposed_paths_that_gave_no_band": 1, "moved_with_spin": false, "rise_in_the_cell's_pressure_from_start_to_top_GPa": 0.47}}, {"cell": 1, "doubts": ["Some of these results are doubtful; see the notes after them."], "solution_energy_eV": {"r²SCAN": 2.25, "PBEsol": 2.23, "RPBE": 2.29}, "barrier_eV": {"r²SCAN": 1.26, "PBEsol": 1.17, "RPBE": 1.05}, "top_over_the_element_eV": {"r²SCAN": 3.51, "PBEsol": 3.39, "RPBE": 3.34}, "end_over_start_eV": {"r²SCAN": 1.05, "PBEsol": 1.0, "RPBE": 0.88}, "log10_of_the_hop's_rate_per_s": {"100 °C": {"r²SCAN": -4.2, "PBEsol": -2.9, "RPBE": -1.3, "spread": 2.9}, "400 °C": {"r²SCAN": 3.7, "PBEsol": 4.4, "RPBE": 5.3, "spread": 1.6}}, "in_r²SCAN": {"start's_distance_from_the_void_Å": 0.2, "at_the_start": {"neighbours": {"Al": {"count": 3, "shortest_Å": 2.62, "mean_Å": 2.69}, "N": {"count": 4, "shortest_Å": 1.95, "mean_Å": 2.06}, "Ta": {"count": 4, "shortest_Å": 2.63, "mean_Å": 2.95}}, "charge_e": null, "moment_μB": 0.0, "atoms_near": "N -0.72 -1.79 -0.26; N 0.77 1.39 -1.14; N -0.33 0.36 1.94; N 2.08 -1.01 0.36; Al -1.87 -0.94 -1.57; Ta 2.31 1.25 0.16; Al 1.11 -2.40 -0.42; N -2.26 0.94 -1.26; Al -0.87 2.19 -1.46; Ta -1.36 -1.46 2.10; Ta 1.52 -0.59 2.51; Ta -0.26 2.55 2.02; Al -3.04 1.18 0.44; N -3.02 -0.41 1.35; N -2.10 2.54 1.23; N 0.53 -2.59 2.36; N -1.12 -1.00 -3.22"}, "host_atoms_displaced_over_1_Å_at_the_start": {"Al": 1}, "rise_in_the_cell's_pressure_on_insertion_GPa": 2.33, "estimated_change_at_a_relaxed_volume_eV": {"solution_energy": -0.09, "barrier": 0.0}, "at_the_top": {"neighbours": {"Al": {"count": 4, "shortest_Å": 2.52, "mean_Å": 2.64}, "N": {"count": 4, "shortest_Å": 2.12, "mean_Å": 2.25}, "Ta": {"count": 2, "shortest_Å": 2.61, "mean_Å": 2.67}}, "charge_e": 0.56, "volume_Å³": 11.5, "moment_μB": 0.0, "atoms_near": "N -0.87 1.86 0.49; N 0.41 -0.41 2.13; N -0.61 -2.21 -0.39; N -0.29 1.08 -2.08; Al -0.70 -1.85 1.57; Al 0.47 2.31 -0.93; Ta 2.23 -0.64 -1.19; Al -1.08 -1.27 -2.08; Ta 0.50 1.88 1.93; Al 2.25 -0.39 1.68; N -2.64 -0.35 -1.41; N -2.41 -1.18 1.63; Al -2.14 1.29 -2.09; Al -3.31 -0.21 0.31"}, "moving_most_across_the_top": "N, 2.4 Å from the guest", "at_the_end": {"neighbours": {"Al": {"count": 3, "shortest_Å": 2.53, "mean_Å": 2.56}, "N": {"count": 3, "shortest_Å": 2.13, "mean_Å": 2.23}, "Ta": {"count": 2, "shortest_Å": 2.62, "mean_Å": 2.71}}, "charge_e": 0.39, "volume_Å³": 12.4, "moment_μB": 0.0}, "jump_Å": 2.49, "neighbours_left_behind": 7, "other_atoms_that_moved_over_1_Å": ["N 1.5"], "band": [[0.0, 0.0], [0.7, 0.38], [1.5, 0.49], [1.8, 0.57], [2.0, 1.04], [2.4, 1.15], [2.5, 1.29], [2.5, 0.95], [2.5, 1.04]], "band's_warnings": ["neb_end_point"], "other_bands'_tops_eV": ["1.42", "1.51", "1.51 (unfinished)", "2.41 (unfinished)", "2.61 (unfinished)"], "moved_with_spin": false, "rise_in_the_cell's_pressure_from_start_to_top_GPa": -0.05}, "notes_on_the_results": {"doubts": ["The motion across the top is chiefly that of other atoms, so the barrier of the hopping atom's own step may differ."]}}, {"cell": 2, "solution_energy_eV": {"r²SCAN": 0.93, "PBEsol": 0.59, "RPBE": 0.83}, "barrier_eV": {"r²SCAN": 1.65, "PBEsol": 1.49, "RPBE": 1.55}, "top_over_the_element_eV": {"r²SCAN": 2.58, "PBEsol": 2.08, "RPBE": 2.38}, "end_over_start_eV": {"r²SCAN": 1.45, "PBEsol": 1.33, "RPBE": 1.38}, "log10_of_the_hop's_rate_per_s": {"100 °C": {"r²SCAN": -9.4, "PBEsol": -7.3, "RPBE": -8.0, "spread": 2.1}, "400 °C": {"r²SCAN": 0.8, "PBEsol": 2.0, "RPBE": 1.6, "spread": 1.2}}, "in_r²SCAN": {"start's_distance_from_the_void_Å": 1.6, "at_the_start": {"neighbours": {"N": {"count": 1, "shortest_Å": 2.1, "mean_Å": 2.1}, "Ta": {"count": 5, "shortest_Å": 2.64, "mean_Å": 2.86}}, "charge_e": 0.04, "volume_Å³": 16.3, "moment_μB": 0.0, "atoms_near": "N -1.50 -0.52 1.37; Ta 0.71 -1.64 -1.94; Ta 1.53 1.49 1.73; Ta 0.25 -1.17 2.52; N -0.55 2.40 1.31; Ta 2.35 0.87 -1.42; N 0.17 -2.82 0.66; Al -1.47 1.10 2.37; N -1.26 -2.07 -1.95; N 2.16 -0.40 2.22; Al -1.30 2.86 -0.36; N 1.85 2.63 -0.09; Ta -3.22 0.07 0.24; N -0.49 2.46 -2.05; N 2.81 -1.17 -1.24; Ta -1.91 -2.58 1.52; N -2.83 1.95 -0.88; N 0.24 0.79 3.48"}, "host_atoms_displaced_over_1_Å_at_the_start": {"N": 1}, "rise_in_the_cell's_pressure_on_insertion_GPa": 1.66, "estimated_change_at_a_relaxed_volume_eV": {"solution_energy": -0.03, "barrier": -0.04}, "at_the_top": {"neighbours": {"Al": {"count": 1, "shortest_Å": 2.65, "mean_Å": 2.65}, "N": {"count": 2, "shortest_Å": 1.96, "mean_Å": 1.99}, "Ta": {"count": 5, "shortest_Å": 2.7, "mean_Å": 2.86}}, "charge_e": 0.38, "volume_Å³": 13.2, "moment_μB": 0.0, "atoms_near": "N -1.69 -0.97 0.20; N 1.04 0.63 -1.62; N 0.50 1.61 1.90; Al -0.80 -2.00 1.55; Ta -1.05 0.41 -2.46; Ta -1.46 0.78 2.15; Ta 1.50 -0.12 2.30; N 2.72 -0.36 0.38; Ta 2.18 1.72 0.30; Al 2.47 -0.62 -1.51; N -0.72 -1.66 -2.34; Ta 2.23 -2.37 0.76; Ta 0.79 2.77 -1.82; N 0.87 -2.31 2.47; Ta -2.07 -2.66 -0.95; N 2.24 -2.44 -1.30"}, "moving_most_across_the_top": "the guest", "at_the_end": {"neighbours": {"Al": {"count": 2, "shortest_Å": 2.47, "mean_Å": 2.58}, "N": {"count": 3, "shortest_Å": 1.97, "mean_Å": 2.12}, "Ta": {"count": 6, "shortest_Å": 2.74, "mean_Å": 2.98}}, "charge_e": 0.25, "volume_Å³": 12.8, "moment_μB": 0.0}, "jump_Å": 3.22, "neighbours_left_behind": 4, "other_atoms_that_moved_over_1_Å": [], "band": [[0.0, 0.0], [0.5, 0.22], [1.0, 0.65], [1.6, 0.98], [2.1, 1.44], [2.6, 1.59], [3.2, 1.46]], "other_bands'_tops_eV": ["1.59", "6.03 (unfinished)"], "moved_with_spin": false, "rise_in_the_cell's_pressure_from_start_to_top_GPa": 0.66}}, {"cell": 2, "doubts": ["Some of these results are doubtful; see the notes after them."], "solution_energy_eV": {"r²SCAN": 1.52, "PBEsol": 1.25, "RPBE": 1.58}, "barrier_eV": {"r²SCAN": 1.17, "PBEsol": 1.08, "RPBE": 1.23}, "top_over_the_element_eV": {"r²SCAN": 2.69, "PBEsol": 2.32, "RPBE": 2.81}, "end_over_start_eV": {"r²SCAN": 0.93, "PBEsol": 0.93}, "log10_of_the_hop's_rate_per_s": {"100 °C": {"r²SCAN": -2.9, "PBEsol": -1.6, "RPBE": -3.7, "spread": 2.1}, "400 °C": {"r²SCAN": 4.4, "PBEsol": 5.1, "RPBE": 4.0, "spread": 1.1}}, "host_settled_by_eV": {"r²SCAN": 0.35}, "in_r²SCAN": {"start's_distance_from_the_void_Å": 2.7, "at_the_start": {"neighbours": {"Al": {"count": 1, "shortest_Å": 2.67, "mean_Å": 2.67}, "N": {"count": 2, "shortest_Å": 2.04, "mean_Å": 2.16}, "Ta": {"count": 6, "shortest_Å": 2.64, "mean_Å": 2.83}}, "charge_e": 0.43, "volume_Å³": 11.8, "moment_μB": 0.0, "atoms_near": "N -1.79 -0.23 -0.95; N 1.32 -1.30 1.32; N 0.05 1.97 -1.35; Ta 2.03 -1.50 -0.77; Al 0.05 -0.67 2.58; Ta -0.11 2.49 0.96; N 0.72 1.09 2.35; Ta 2.03 1.39 -1.12; Ta -0.32 -0.60 -2.66; N 0.24 -2.43 -1.34; N -1.64 -1.41 2.06; Al -2.85 -0.90 0.57; Ta 2.63 0.55 1.47; Ta -2.00 1.99 -1.42; Al -1.61 -2.42 -1.33; N -2.10 2.80 0.43"}, "host_atoms_displaced_over_1_Å_at_the_start": {"N": 1}, "rise_in_the_cell's_pressure_on_insertion_GPa": 1.05, "estimated_change_at_a_relaxed_volume_eV": {"solution_energy": -0.02, "barrier": 0.01}, "at_the_top": {"neighbours": {"Al": {"count": 2, "shortest_Å": 2.33, "mean_Å": 2.4}, "N": {"count": 3, "shortest_Å": 1.93, "mean_Å": 2.06}, "Ta": {"count": 4, "shortest_Å": 2.65, "mean_Å": 2.89}}, "charge_e": 0.39, "volume_Å³": 12.2, "moment_μB": 0.0, "atoms_near": "N 1.32 -0.62 -1.26; N -0.89 1.60 -0.83; N -0.55 0.39 2.15; Al -1.99 0.91 0.80; Al 0.59 -2.32 -0.66; Ta -0.62 -1.83 1.82; Ta 0.69 1.12 -2.44; N 2.41 0.38 1.44; Ta -2.44 -1.73 -0.30; Al 1.14 1.06 2.66; N 1.28 -2.50 1.30; Ta 3.08 0.17 -0.60; N -3.25 0.22 -0.56; Al 2.68 -1.38 1.94"}, "moving_most_across_the_top": "the guest", "at_the_end": {"neighbours": {"Al": {"count": 2, "shortest_Å": 2.46, "mean_Å": 2.52}, "N": {"count": 2, "shortest_Å": 2.27, "mean_Å": 2.3}, "Ta": {"count": 5, "shortest_Å": 2.46, "mean_Å": 2.68}}, "charge_e": null, "moment_μB": 0.0}, "jump_Å": 4.26, "neighbours_left_behind": 8, "other_atoms_that_moved_over_1_Å": ["Al 1.4", "Al 1.2"], "band": [[0.0, 0.0], [0.0, 0.37], [0.0, 0.69], [1.1, 1.08], [2.0], [2.9, 0.78], [3.4, 0.71], [3.5, 0.79], [3.5, 0.76], [3.6, 1.06], [4.3, 1.06]], "band's_warnings": ["neb_end_point"], "other_bands'_tops_eV": ["1.50", "1.50", "2.13 (unfinished)", "2.45 (unfinished)"], "moved_with_spin": false, "rise_in_the_cell's_pressure_from_start_to_top_GPa": -0.44}, "notes_on_the_results": {"doubts": ["The host settled by 0.3 eV around this guest, so its cell is no longer quite the one that other guests met."]}}, {"cell": 3, "solution_energy_eV": {"r²SCAN": 1.95, "PBEsol": 1.74, "RPBE": 1.95}, "barrier_eV": {"r²SCAN": 0.65, "PBEsol": 0.94, "RPBE": 0.78}, "top_over_the_element_eV": {"r²SCAN": 2.6, "PBEsol": 2.69, "RPBE": 2.73}, "end_over_start_eV": {"r²SCAN": 0.26, "PBEsol": 0.65, "RPBE": 0.44}, "log10_of_the_hop's_rate_per_s": {"100 °C": {"r²SCAN": 4.1, "PBEsol": 0.2, "RPBE": 2.3, "spread": 3.9}, "400 °C": {"r²SCAN": 8.3, "PBEsol": 6.1, "RPBE": 7.3, "spread": 2.2}}, "in_r²SCAN": {"start's_distance_from_the_void_Å": 2.5, "at_the_start": {"neighbours": {"Al": {"count": 1, "shortest_Å": 2.57, "mean_Å": 2.57}, "N": {"count": 1, "shortest_Å": 1.94, "mean_Å": 1.94}, "Ta": {"count": 7, "shortest_Å": 2.49, "mean_Å": 2.83}}, "charge_e": -0.14, "volume_Å³": 14.1, "moment_μB": 0.0, "atoms_near": "N -1.27 -0.12 1.47; Ta 2.26 0.11 -1.02; Al -1.83 -1.70 0.62; Ta 0.24 1.42 2.19; Ta 0.94 -2.32 -1.04; Ta 0.84 2.51 -0.61; Ta -0.47 0.62 -2.75; N 0.86 -2.56 1.12; N -0.90 2.33 -1.71; N -1.13 -2.77 -0.76; Ta 2.38 -1.13 1.65; N -2.31 -0.17 -2.17; N -0.52 3.04 1.04; Ta -0.13 -1.60 2.88"}, "host_atoms_displaced_over_1_Å_at_the_start": {"Al": 2, "N": 1}, "rise_in_the_cell's_pressure_on_insertion_GPa": 1.12, "estimated_change_at_a_relaxed_volume_eV": {"solution_energy": -0.02, "barrier": -0.01}, "at_the_top": {"neighbours": {"Al": {"count": 1, "shortest_Å": 2.7, "mean_Å": 2.7}, "N": {"count": 3, "shortest_Å": 1.97, "mean_Å": 2.14}, "Ta": {"count": 6, "shortest_Å": 2.78, "mean_Å": 2.98}}, "charge_e": 0.64, "volume_Å³": 13.0, "moment_μB": 0.0, "cell's_moment_μB": 0.3, "atoms_near": "N 0.23 -0.96 1.71; N -0.86 -0.91 -1.84; N 0.41 1.61 -1.48; N 0.87 2.09 1.38; Al -0.31 -2.53 0.90; Ta 2.13 1.76 -0.34; Ta 0.95 -0.08 -2.67; Ta -1.57 1.33 -2.00; Ta 1.76 0.40 2.42; Ta 3.04 -0.59 -0.52; Ta -1.18 -0.17 3.04; N -2.10 -2.49 0.57; N -3.19 0.32 -0.92; N -1.93 2.77 -0.50; Ta -2.70 -1.92 -1.21; N 0.44 -3.49 -0.48; Ta 0.05 3.52 -0.63; Ta -3.13 1.60 0.66"}, "moving_most_across_the_top": "the guest", "at_the_end": {"neighbours": {"N": {"count": 3, "shortest_Å": 2.1, "mean_Å": 2.19}, "Ta": {"count": 6, "shortest_Å": 2.74, "mean_Å": 2.92}}, "charge_e": 0.4, "volume_Å³": 13.6, "moment_μB": 0.0}, "jump_Å": 2.36, "neighbours_left_behind": 6, "other_atoms_that_moved_over_1_Å": [], "band": [[0.0, 0.0], [0.2, 0.02], [0.3, 0.1], [0.8, 0.28], [1.1, 0.39], [1.7], [2.2, 0.47], [2.4, 0.47]], "band's_warnings": ["neb_end_point"], "other_bands'_tops_eV": ["0.87", "0.87", "2.00 (unfinished)", "2.95 (unfinished)"], "moved_with_spin": false, "rise_in_the_cell's_pressure_from_start_to_top_GPa": 0.22}}, {"cell": 3, "solution_energy_eV": {"r²SCAN": 1.57, "PBEsol": 1.39, "RPBE": 1.62}, "barrier_eV": {"r²SCAN": 0.86, "PBEsol": 0.72, "RPBE": 0.66}, "top_over_the_element_eV": {"r²SCAN": 2.44, "PBEsol": 2.12, "RPBE": 2.28}, "end_over_start_eV": {"r²SCAN": 0.05, "PBEsol": -0.25, "RPBE": -0.08}, "log10_of_the_hop's_rate_per_s": {"100 °C": {"r²SCAN": 1.2, "PBEsol": 3.1, "RPBE": 4.0, "spread": 2.8}, "400 °C": {"r²SCAN": 6.7, "PBEsol": 7.7, "RPBE": 8.2, "spread": 1.5}}, "in_r²SCAN": {"start's_distance_from_the_void_Å": 2.0, "at_the_start": {"neighbours": {"Al": {"count": 3, "shortest_Å": 2.44, "mean_Å": 2.66}, "N": {"count": 1, "shortest_Å": 2.19, "mean_Å": 2.19}, "Ta": {"count": 5, "shortest_Å": 2.77, "mean_Å": 2.86}}, "charge_e": null, "moment_μB": 0.0, "atoms_near": "N 0.67 -0.92 1.87; Al -0.12 -1.67 -1.77; Al 1.73 -2.14 -0.12; Ta -1.10 -2.09 1.44; Ta 1.34 0.38 -2.41; Ta -0.36 0.81 2.65; Al -0.60 2.48 -1.13; N -1.96 1.28 -1.55; Ta -2.89 0.32 0.13; N -1.97 1.50 1.58; Ta 2.61 -0.12 1.56; N 1.18 2.37 -1.80; N 1.69 1.70 2.36; N -2.92 -1.63 0.62"}, "host_atoms_displaced_over_1_Å_at_the_start": {"Al": 1}, "rise_in_the_cell's_pressure_on_insertion_GPa": 0.54, "estimated_change_at_a_relaxed_volume_eV": {"solution_energy": 0.0, "barrier": -0.02}, "at_the_top": {"neighbours": {"Al": {"count": 2, "shortest_Å": 2.38, "mean_Å": 2.55}, "N": {"count": 1, "shortest_Å": 2.34, "mean_Å": 2.34}, "Ta": {"count": 3, "shortest_Å": 2.67, "mean_Å": 2.72}}, "charge_e": -0.14, "volume_Å³": 15.2, "moment_μB": 0.0, "atoms_near": "N 0.08 -1.52 1.78; Al -1.23 -1.60 -1.26; Ta 2.10 -0.79 1.44; N 0.57 1.68 -2.00; Ta -0.91 0.20 2.53; Al -1.26 1.94 -1.44; N -2.18 0.32 -1.61; N 1.20 1.04 2.24; Ta 0.71 -0.34 -2.67; Al 1.02 -2.67 -0.41; N -2.52 0.83 1.39; N 3.03 0.42 -0.06; N -0.74 3.00 0.11; Ta -1.69 -2.70 1.31; Ta -3.54 -0.27 -0.01; Ta 2.73 1.56 -1.74"}, "moving_most_across_the_top": "the guest", "at_the_end": {"neighbours": {"Al": {"count": 1, "shortest_Å": 2.7, "mean_Å": 2.7}, "N": {"count": 1, "shortest_Å": 2.13, "mean_Å": 2.13}, "Ta": {"count": 6, "shortest_Å": 2.66, "mean_Å": 2.89}}, "charge_e": 0.03, "volume_Å³": 15.0, "moment_μB": 0.0}, "jump_Å": 2.16, "neighbours_left_behind": 6, "other_atoms_that_moved_over_1_Å": ["N 2.0", "Al 1.5"], "band": [[0.0, 0.0], [0.1, -0.01], [0.5, 0.58], [0.9, 0.94], [1.3, 0.78], [0.46], [1.5, 0.29], [1.9, 0.47], [2.0, 0.76], [2.1, 0.22], [2.2, 0.04]], "other_bands'_tops_eV": ["1.13", "1.13", "1.48 (unfinished)", "2.35 (unfinished)", "2.74 (unfinished)", "3.33 (unfinished)"], "moved_with_spin": false, "rise_in_the_cell's_pressure_from_start_to_top_GPa": 0.54}}], "run_times": ["a search for paths on the learned potential PET-MAD-S 1.6 (113 atoms): 4,502 s on 16 vCPUs (AMD EPYC).", "r²SCAN relaxations and elastic bands in our DFT code, for a guest in a void, 17 runs (113 atoms): 34 to 128 s each on one H100.", "searches for saddles and their ends with a learned potential, and not DFT, 7 runs (113 atoms): 44 to 165 s each on one shared H100.", "searches for lower electronic states, and single points in r²SCAN, PBEsol and RPBE, in our DFT code, 7 runs (112 to 113 atoms): 45 to 154 s each on one H100.", "a search for paths on the learned potential PET-MAD-S 1.6, 4 runs (113 atoms): 1,934 to 2,282 s each on 4 vCPUs (AMD EPYC).", "r²SCAN relaxation of an element's crystal in our DFT code (2 atoms): 9 s on 8 vCPUs (AMD EPYC).", "PBEsol relaxation of an element's crystal in our DFT code (2 atoms): 6 s on 8 vCPUs (AMD EPYC).", "RPBE relaxation of an element's crystal in our DFT code (2 atoms): 7 s on 8 vCPUs (AMD EPYC).", "searches for lower electronic states, and single points in r²SCAN, PBEsol and RPBE, in our DFT code, 3 runs (112 atoms): 40 to 44 s each on one H200."]}